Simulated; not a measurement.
{"formula": "RbAgCdCl4", "space_group": "P2_1/m", "property": "effective masses", "method": {"name": "r²SCAN+rVV10 without spin–orbit coupling or phonons, as the bare bands' conductivity masses, averaged over each edge's carriers at 300 K", "program": "The DFT code and BoltzTraP2 26.3.1", "known_error": "In our tests against HSE06 with spin–orbit coupling, r²SCAN's mean masses were 8% off for the electrons of 12 semiconductors and 13% off for the holes of nine, which were mostly too light."}, "notes": ["A carrier's mass is the harmonic mean over directions.", "The distance to the next band is the least at one k-point, among the states within 0.1 eV of the edge.", "Values are capped at 50 mₑ. A heavier mass is only rough, and the interpolation's noise can make it far too light.", "Coordinates of k are in the reciprocal axes of the conventional cell.", "The remaining notes are on the crystal's structure and ground state.", "r²SCAN+rVV10 puts Cu's and Ag's filled d levels too high, so such a compound's gap is typically 1 to 2 eV too narrow, and can close."], "structure": {"cell": {"a": 6.384, "b": 7.018, "c": 8.86, "beta": 103.9}, "sites": [["Rb", "2e", 0.2226, 0.25, 0.0481], ["Ag", "2e", 0.1581, 0.25, 0.5183], ["Cd", "2e", 0.7523, 0.25, 0.6633], ["Cl", "2e", 0.498, 0.25, 0.4108], ["Cl", "2e", 0.6545, 0.25, 0.9137], ["Cl", "4f", 0.0461, -0.0022, 0.7135]], "relaxed_in": "r²SCAN+rVV10", "starting_structure": "a calculated one from the Alexandria database"}, "values": {"electron_mass_mₑ": 0.47, "electron_masses_by_direction_mₑ": {"at 7° from [10−1]": 0.49, "across that direction": 0.45}, "electron_density_of_states_mass_mₑ": 0.45, "effective_density_of_conduction_states_at_300_K_per_cm3": 7.7e+18, "conduction_bottom_at": "Γ", "distance_to_the_next_conduction_band_eV": 1.45, "hole_mass_mₑ": 2.5, "hole_masses_by_direction_mₑ": {"along b": 0.86, "along c": 36, "normal to the bc plane": "over 50"}, "hole_density_of_states_mass_mₑ": 6.9, "effective_density_of_valence_states_at_300_K_per_cm3": 4.6e+20, "valence_top_at": "zone-boundary point k = (0, 0, 0.5)", "distance_to_the_next_valence_band_eV": 0.28}, "ground_state": {"method": "r²SCAN+rVV10", "program": "dft", "energy_above_hull_meV_per_atom": 84, "magnetic_order": "none"}, "notes_on_the_results": {"notes": ["Holes, whose edge lies at the zone-boundary point k = (0, 0, 0.5): 0.86 mₑ along b, 36.5 along c and 3100 normal to the bc plane, with a harmonic mean of 2.51. Their density-of-states mass, with all bands and valleys, is 6.94 mₑ. At the edge's own wavevector, the next band lies 0.37 eV lower. Among the states within 0.1 eV of the edge, that vertical distance falls to about 0.28 eV."]}, "run_times": {"this_property": ["r²SCAN+rVV10 single point with band energies, 5 runs (14 atoms, 24 k-points): from 5 s (bands at 48 k-points) to 19 s (bands at 288 k-points) on 16 vCPUs, summing to 73 s.", "BoltzTraP2, band interpolation and Boltzmann transport (14 atoms, 4 bands, 552 irreducible k-points): 6 s on 4 vCPUs (AMD EPYC).", "Together these used 20 vCPU-minutes."]}}